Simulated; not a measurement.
{"formula": "BaSn2F6", "space_group": "C2/c", "property": "Mössbauer parameters", "of": {"nucleus": "119Sn"}, "method": {"name": "r²SCAN", "program": "dft", "known_error": "In our tests its isomer shifts missed 27 measured ones by 0.12 mm/s on average, and its splittings were typically a quarter off, and too large for tin(II)."}, "notes": ["The parameters are for atoms at rest. Velocities are for the γ ray of 23.87 keV. The splitting has the sign of eQVzz, for the excited level's tabulated quadrupole moment Q of −132 mb (Stone, IAEA, INDC(NDS)-0833, 2021).", "The isomer shift is against CaSnO₃ or SnO₂, from the density at the nucleus by a straight line that is fitted to the measured shifts of 27 sites. How well it ranks similar crystals hasn't been tested.", "Spin–orbit coupling is left out, which can move the gradients at and beside Sn. In our tests it moved some heavy elements' by next to nothing, and Bi's in Bi₂Se₃ by over half.", "The remaining notes are on the crystal's structure and ground state.", "The gap of a halide in r²SCAN is typically 25 to 35% too narrow, by our tests."], "values": {"sites": {"Sn": {"isomer_shift_mm_per_s": 3.21, "quadrupole_splitting_mm_per_s": 2.22, "Vzz_1e21_V_per_m2": -26.8, "asymmetry": 0.09, "Vzz_axis": "at 49° to its shortest bond (to F)"}}}, "structure": {"cell": {"a": 11.934, "b": 8.185, "c": 8.412, "beta": 126.37}, "sites": [["Ba", "4e", 0, 0.1396, 0.25], ["Sn", "8f", 0.1615, 0.4064, 0.7434], ["F", "8f", 0.0866, 0.3648, 0.1184], ["F", "8f", 0.14, 0.0066, 0.6082], ["F", "8f", 0.1941, 0.3821, 0.5268]], "relaxed_in": "r²SCAN", "starting_structure": "a calculated one from the Alexandria database"}, "ground_state": {"method": "r²SCAN", "program": "dft", "energy_above_hull_meV_per_atom": 0, "magnetic_order": "none"}, "notes_on_the_results": {"notes": ["By Löwdin's projections, Sn's valence shell holds 1.68 s and 1.18 p electrons, of which the p orbital along the axis of Vzz holds 0.58 electrons, and the two across it 0.30 each on average. These counts move charge from anions to cations, so they compare only between sites with like neighbours, and to about 0.03 electron. In our tests such counts followed large changes of a gradient, but not always those of about 10%. In a few test crystals an s electron was worth about +3.6 mm/s of shift, and a p electron −0.4."]}, "run_times": {"this_property": ["r²SCAN single point with electric field gradients (18 atoms, 5×5×5 k-mesh): 10 s on 16 vCPUs (AMD EPYC).", "r²SCAN single point (18 atoms, 5×5×5 k-mesh): 13 s on 16 vCPUs (AMD EPYC).", "Together these used 6.1 vCPU-minutes."]}}